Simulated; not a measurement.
{"material": "TaIr on O-terminated diamond(111)", "family": "contacts to diamond", "design": {"semiconductor": "diamond", "face": "(111)", "contact": "TaIr", "termination": "O"}, "name": "TaIr on O-terminated diamond(111)", "semiconductor": "diamond", "semiconductor_face": "(111)", "contact": "TaIr", "contact_structure": "relaxed from COD 1523600", "contact_space_group": "Pmma", "spin": "none, so any magnetic order is left out", "terminating_element": "O", "segregated_element": null, "method": "Periodic cells of alternating semiconductor and contact, each with two interfaces and its own orientation of the contact, which takes the strain. The learned potential PET-MAD chose each cell's endings and arrangement. Our DFT code then relaxed all but the semiconductor's middle in r²SCAN (PAW, 480 eV). A barrier joins r²SCAN's Fermi level to the bulk's HSE06 band edges through the electrostatic potential in that middle, with spin–orbit coupling in the valence edge. It and the interface energy are means of the cell's two interfaces. The interface energy is against the bulk semiconductor and the strained contact, whose strain energy is the learned potential's, at the chemical potentials given, which are in the middle of any range that is left free, and against the pure element for any added atoms. That with no reservoir has each cell at the potentials that favour it least, of those that the two crystals allow. A relaxation has settled once its forces are under 0.12 eV/Å and the next step promises under 0.03 eV, or once they are under 0.35 eV/Å and two steps have gained under 0.03 eV.", "check_against_measurements": {"summary": "This method failed its comparison with measurements on such contacts. Against published hole barriers of 38 contacts on bare or terminated diamond, it was 0.62 eV off (root mean square), and 0.31 eV too high on average. The difference between two contacts or terminations was 0.66 eV off, which ties with the 0.67 eV of predicting none. Compounds and interface energies are unchecked. That comparison came before terminated faces were made to keep their order, and a rerun of most of those cases was no better. The calculated gap is 5.30 eV, against a measured 5.47 (as quoted by Baumann and Nemanich, Journal of Applied Physics 83, 2072, 1998). So these values are this method's, and aren't known to be a real contact's.", "properties": {}}, "notes": ["with one cell, the barrier is that of the arrangement found, and another search could give a different one", "the interface energy includes the added atoms' binding, against their own gas or crystal, so it can be negative", "every interface is clean and at 0 K; the search lets the outer 3 to 4 Å of each crystal mix, which for a reactive metal can take up most or all of the contact, as that may be only 11 Å thick", "the search is short and can miss the lowest arrangement, and the barriers have no image lowering or band bending", "the k-mesh is shifted to leave out the zone's centre, so states at a band's very edge aren't sampled; a negative barrier means that the Fermi level lies in the band, and its size is rough", "VASP supplied the band edges' small steps from the k-mesh to the true extrema, and the spin–orbit shift", "each face has one terminating atom for each of its outer atoms, and the search favoured arrangements that keep that layer on it under the contact"], "electron_barrier_eV": 3.9, "hole_barrier_eV": 1.39, "hse06_band_gap_eV": 5.3, "interface_energy_J_per_m2": -3.25, "interface_energy_with_no_reservoir_J_per_m2": -3.25, "values_are": "means over the cells", "cells_without_a_result": 0, "barrier_standard_error_eV": 0.52, "barrier_standard_error_is": "from the 0.52 eV by which such a contact's cells usually scatter", "chemical_potentials_against_the_elements_eV": {"C": 0.0, "Ta": -0.64, "Ir": -0.64}, "cells": [{"contact_face": "(100)", "contact_strains_percent": [4.3, 1.6], "area_angstrom2": 43.9, "formula": "C144Ir18O16Ta18", "electron_barrier_eV": 3.9, "hole_barrier_eV": 1.39, "interface_energy_J_per_m2": -3.25, "k_mesh": [6, 4, 1], "largest_force_eV_per_angstrom": 0.302, "relaxation_settled": true, "thickest_mixed_layer_angstrom": 0.0, "contact_atoms": 36, "contact_atoms_over_3.6_angstrom_from_the_semiconductors": 26, "structure_from_the_learned_potential": {"lattice_angstrom": [[5.035, 0.0, 0.0], [0.0, 8.722, 0.0], [1.72, 3.041, 34.366]], "species": ["Ir", "Ir", "Ta", "Ta", "Ir", "Ta", "Ir", "Ir", "Ir", "Ta", "Ta", "Ta", "O", "O", "O", "O", "O", "O", "O", "O", "C", "C", "C", "C", "C", "C", "C", "C", "C", "C", "C", "C", "C", "C", "C", "C", "C", "C", "C", "C", "C", "C", "C", "C", "C", "C", "C", "C", "C", "C", "C", "C", "C", "C", "C", "C", "C", "C", "C", "C", "C", "C", "C", "C", "C", "C", "C", "C", "C", "C", "C", "C", "C", "C", "C", "C", "C", "C", "C", "C", "C", "C", "C", "C", "C", "C", "C", "C", "C", "C", "C", "C", "C", "C", "C", "C", "C", "C", "C", "C", "C", "C", "C", "C", "C", "C", "C", "C", "C", "C", "C", "C", "C", "C", "C", "C", "C", "C", "C", "C", "C", "C", "C", "C", "C", "C", "C", "C", "C", "C", "C", "C", "C", "C", "C", "C", "C", "C", "C", "C", "C", "C", "C", "C", "C", "C", "C", "C", "C", "C", "C", "C", "C", "C", "C", "C", "C", "C", "C", "C", "C", "C", "C", "C", "O", "O", "O", "O", "O", "O", "O", "O", "Ta", "Ta", "Ta", "Ir", "Ir", "Ir", "Ir", "Ta", "Ir", "Ta", "Ta", "Ir", "Ta", "Ta", "Ta", "Ir", "Ir", "Ir", "Ir", "Ir", "Ir", "Ta", "Ta", "Ta"], "cartesian_positions_angstrom": [[0.916, 8.674, -13.796], [0.793, 5.762, -13.808], [3.36, 4.278, -13.841], [3.442, 7.21, -13.852], [0.677, 2.851, -13.745], [3.347, 1.38, -13.82], [2.603, 5.712, -11.856], [2.48, 2.731, -11.827], [4.967, 7.356, -11.783], [0.039, 1.441, -11.334], [2.508, 8.529, -11.24], [0.082, 4.547, -11.216], [0.01, 2.922, -9.916], [3.793, 5.091, -9.884], [3.778, 0.729, -9.893], [1.262, 0.722, -9.878], [2.545, 2.932, -9.862], [0.026, 7.265, -9.828], [1.272, 5.085, -9.834], [2.512, 7.264, -9.814], [2.522, 2.902, -8.522], [-0.013, 7.266, -8.489], [0.001, 2.914, -8.49], [3.775, 5.087, -8.48], [3.773, 0.723, -8.478], [1.26, 0.721, -8.464], [1.256, 5.089, -8.455], [2.508, 7.267, -8.445], [5.034, 1.454, -7.981], [3.776, 3.632, -7.969], [2.517, 5.81, -7.95], [5.03, 5.811, -7.949], [2.518, 1.452, -7.967], [3.769, 7.995, -7.952], [1.259, 3.631, -7.968], [1.252, 7.993, -7.943], [3.775, 7.998, -6.418], [5.038, 1.45, -6.43], [3.775, 3.632, -6.423], [2.521, 5.815, -6.413], [5.029, 5.805, -6.414], [2.518, 1.456, -6.423], [1.258, 7.997, -6.412], [1.262, 3.625, -6.429], [3.782, 2.177, -5.913], [2.515, 4.36, -5.907], [1.256, 2.178, -5.907], [2.518, 8.725, -5.901], [0.002, 4.349, -5.904], [-0.002, -0.001, -5.905], [3.779, 6.544, -5.901], [1.253, 6.538, -5.905], [3.774, 2.18, -4.371], [2.52, 4.361, -4.367], [2.518, 8.724, -4.364], [3.774, 6.543, -4.364], [1.261, 2.173, -4.366], [1.258, 6.537, -4.367], [5.034, -0.002, -4.366], [-0.003, 4.355, -4.364], [3.777, 5.089, -3.853], [1.257, 5.083, -3.852], [-0.0, 7.265, -3.852], [3.778, 0.727, -3.851], [2.514, 7.269, -3.851], [1.256, 0.722, -3.851], [0.001, 2.9, -3.854], [2.515, 2.908, -3.854], [3.777, 5.088, -2.313], [1.259, 5.088, -2.313], [0.0, 7.268, -2.313], [3.777, 0.727, -2.313], [2.518, 7.268, -2.313], [1.259, 0.727, -2.313], [0.0, 2.907, -2.313], [2.518, 2.907, -2.313], [0.0, 5.814, -1.799], [2.518, 5.814, -1.799], [1.259, 7.995, -1.799], [0.0, 1.454, -1.799], [3.777, 7.995, -1.799], [2.518, 1.454, -1.799], [1.259, 3.634, -1.799], [3.777, 3.634, -1.799], [0.0, 5.814, -0.257], [2.518, 5.814, -0.257], [1.259, 7.995, -0.257], [0.0, 1.454, -0.257], [3.777, 7.995, -0.257], [2.518, 1.454, -0.257], [1.259, 3.634, -0.257], [3.777, 3.634, -0.257], [1.259, 6.541, 0.257], [3.777, 6.541, 0.257], [2.518, 8.722, 0.257], [1.259, 2.18, 0.257], [0.0, 0.0, 0.257], [3.777, 2.18, 0.257], [2.518, 4.361, 0.257], [0.0, 4.361, 0.257], [1.259, 6.541, 1.799], [3.777, 6.541, 1.799], [2.518, 8.722, 1.799], [1.259, 2.18, 1.799], [0.0, 0.0, 1.799], [3.777, 2.18, 1.799], [2.518, 4.361, 1.799], [0.0, 4.361, 1.799], [2.518, 7.268, 2.313], [0.0, 7.268, 2.313], [3.777, 0.727, 2.313], [2.518, 2.907, 2.313], [1.259, 0.727, 2.313], [0.0, 2.907, 2.313], [3.777, 5.088, 2.313], [1.259, 5.088, 2.313], [2.516, 7.274, 3.849], [-0.005, 7.271, 3.851], [3.771, 0.729, 3.853], [2.51, 2.904, 3.854], [1.252, 0.728, 3.854], [-0.006, 2.911, 3.854], [3.771, 5.093, 3.852], [1.25, 5.088, 3.85], [2.512, 1.45, 4.368], [-0.007, 1.456, 4.364], [3.774, 7.999, 4.366], [2.509, 5.818, 4.36], [5.032, 5.817, 4.365], [1.255, 7.994, 4.362], [3.768, 3.638, 4.365], [1.254, 3.637, 4.371], [1.26, 7.998, 5.898], [2.515, 5.814, 5.898], [-0.003, 1.456, 5.905], [3.773, 7.996, 5.902], [-0.008, 5.815, 5.903], [2.513, 1.459, 5.91], [1.25, 3.635, 5.914], [3.771, 3.64, 5.907], [2.516, 8.726, 6.423], [1.254, 6.539, 6.412], [0.0, -0.002, 6.416], [1.252, 2.183, 6.427], [3.773, 6.542, 6.412], [3.774, 2.188, 6.42], [2.51, 4.363, 6.423], [-0.006, 4.362, 6.429], [1.258, 6.54, 7.948], [3.779, 6.536, 7.943], [-0.0, -0.002, 7.954], [2.514, 8.728, 7.962], [3.777, 2.188, 7.96], [1.247, 2.177, 7.972], [2.511, 4.36, 7.964], [5.03, 4.356, 7.98], [2.522, 7.266, 8.442], [3.778, 0.732, 8.453], [1.255, 5.089, 8.472], [3.769, 5.087, 8.467], [1.251, 0.722, 8.487], [-0.006, 2.904, 8.5], [0.005, 7.264, 8.499], [2.508, 2.909, 8.513], [2.511, 7.279, 9.812], [3.765, 0.736, 9.834], [5.01, 7.262, 9.842], [2.504, 2.881, 9.854], [1.256, 5.084, 9.888], [3.767, 5.089, 9.879], [1.24, 0.725, 9.888], [5.022, 2.895, 9.926], [4.953, 1.27, 11.237], [2.516, 6.007, 11.231], [4.997, 4.382, 11.351], [0.062, 7.198, 11.808], [2.551, 3.092, 11.806], [2.423, 0.118, 11.837], [4.418, 2.971, 13.731], [1.807, 4.444, 13.802], [4.278, 0.026, 13.821], [1.785, 1.571, 13.836], [1.722, 7.351, 13.842], [4.177, 5.884, 13.817], [4.941, 1.519, 16.052], [4.941, 4.423, 16.031], [4.926, 7.328, 16.091], [2.449, 0.09, 16.069], [2.483, 2.99, 16.051], [2.453, 5.882, 16.086], [0.606, 0.077, 18.3], [0.626, 2.973, 18.252], [0.585, 5.859, 18.294], [3.077, 1.536, 18.31], [3.081, 4.457, 18.337], [3.048, 7.328, 18.326]]}, "structure_relaxed_in_r2scan": {"lattice_angstrom": [[5.035, 0.0, 0.0], [0.0, 8.722, 0.0], [1.8, 3.093, 34.427]], "species": ["Ir", "Ir", "Ta", "Ta", "Ir", "Ta", "Ir", "Ir", "Ir", "Ta", "Ta", "Ta", "O", "O", "O", "O", "O", "O", "O", "O", "C", "C", "C", "C", "C", "C", "C", "C", "C", "C", "C", "C", "C", "C", "C", "C", "C", "C", "C", "C", "C", "C", "C", "C", "C", "C", "C", "C", "C", "C", "C", "C", "C", "C", "C", "C", "C", "C", "C", "C", "C", "C", "C", "C", "C", "C", "C", "C", "C", "C", "C", "C", "C", "C", "C", "C", "C", "C", "C", "C", "C", "C", "C", "C", "C", "C", "C", "C", "C", "C", "C", "C", "C", "C", "C", "C", "C", "C", "C", "C", "C", "C", "C", "C", "C", "C", "C", "C", "C", "C", "C", "C", "C", "C", "C", "C", "C", "C", "C", "C", "C", "C", "C", "C", "C", "C", "C", "C", "C", "C", "C", "C", "C", "C", "C", "C", "C", "C", "C", "C", "C", "C", "C", "C", "C", "C", "C", "C", "C", "C", "C", "C", "C", "C", "C", "C", "C", "C", "C", "C", "C", "C", "C", "C", "O", "O", "O", "O", "O", "O", "O", "O", "Ta", "Ta", "Ta", "Ir", "Ir", "Ir", "Ir", "Ta", "Ir", "Ta", "Ta", "Ir", "Ta", "Ta", "Ta", "Ir", "Ir", "Ir", "Ir", "Ir", "Ir", "Ta", "Ta", "Ta"], "cartesian_positions_angstrom": [[0.834, 8.626, -13.829], [0.678, 5.701, -13.86], [3.352, 4.267, -13.898], [3.36, 7.194, -13.902], [0.573, 2.794, -13.751], [3.278, 1.339, -13.84], [2.508, 5.678, -11.967], [2.477, 2.751, -11.869], [4.901, 7.298, -11.819], [0.018, 1.45, -11.339], [2.489, 8.49, -11.238], [0.034, 4.577, -11.206], [0.008, 2.926, -9.928], [3.8, 5.114, -9.866], [3.765, 0.728, -9.913], [1.264, 0.728, -9.901], [2.533, 2.957, -9.871], [0.041, 7.291, -9.846], [1.274, 5.114, -9.852], [2.538, 7.246, -9.823], [2.525, 2.906, -8.53], [-0.007, 7.268, -8.505], [0.003, 2.915, -8.5], [3.785, 5.092, -8.479], [3.772, 0.72, -8.49], [1.262, 0.722, -8.483], [1.256, 5.094, -8.471], [2.517, 7.267, -8.455], [5.036, 1.456, -7.995], [3.781, 3.635, -7.975], [2.521, 5.811, -7.963], [5.035, 5.816, -7.955], [2.52, 1.451, -7.979], [3.775, 7.995, -7.955], [1.261, 3.633, -7.977], [1.256, 7.994, -7.959], [3.78, 7.998, -6.414], [5.037, 1.459, -6.435], [3.781, 3.631, -6.43], [2.52, 5.811, -6.426], [5.039, 5.815, -6.422], [2.522, 1.453, -6.43], [1.258, 7.993, -6.423], [1.261, 3.631, -6.432], [3.778, 2.181, -5.915], [2.521, 4.358, -5.912], [1.264, 2.18, -5.916], [2.516, 8.722, -5.908], [0.003, 4.359, -5.912], [0.005, 0.006, -5.913], [3.779, 6.538, -5.907], [1.263, 6.538, -5.905], [3.777, 2.181, -4.37], [2.519, 4.362, -4.369], [2.523, 8.722, -4.368], [3.776, 6.548, -4.367], [1.258, 2.175, -4.37], [1.259, 6.539, -4.366], [5.033, 0.002, -4.372], [-0.002, 4.357, -4.372], [3.779, 5.092, -3.856], [1.256, 5.084, -3.856], [0.002, 7.27, -3.854], [3.779, 0.73, -3.854], [2.515, 7.268, -3.853], [1.26, 0.721, -3.855], [0.001, 2.905, -3.856], [2.516, 2.907, -3.859], [3.777, 5.088, -2.313], [1.259, 5.088, -2.313], [0.0, 7.268, -2.313], [3.777, 0.727, -2.313], [2.518, 7.268, -2.313], [1.259, 0.727, -2.313], [0.0, 2.907, -2.313], [2.518, 2.907, -2.313], [0.0, 5.814, -1.799], [2.518, 5.814, -1.799], [1.259, 7.995, -1.799], [0.0, 1.454, -1.799], [3.777, 7.995, -1.799], [2.518, 1.454, -1.799], [1.259, 3.634, -1.799], [3.777, 3.634, -1.799], [0.0, 5.814, -0.257], [2.518, 5.814, -0.257], [1.259, 7.995, -0.257], [0.0, 1.454, -0.257], [3.777, 7.995, -0.257], [2.518, 1.454, -0.257], [1.259, 3.634, -0.257], [3.777, 3.634, -0.257], [1.259, 6.541, 0.257], [3.777, 6.541, 0.257], [2.518, 8.722, 0.257], [1.259, 2.18, 0.257], [0.0, 0.0, 0.257], [3.777, 2.18, 0.257], [2.518, 4.361, 0.257], [0.0, 4.361, 0.257], [1.259, 6.541, 1.799], [3.777, 6.541, 1.799], [2.518, 8.722, 1.799], [1.259, 2.18, 1.799], [0.0, 0.0, 1.799], [3.777, 2.18, 1.799], [2.518, 4.361, 1.799], [0.0, 4.361, 1.799], [2.518, 7.268, 2.313], [0.0, 7.268, 2.313], [3.777, 0.727, 2.313], [2.518, 2.907, 2.313], [1.259, 0.727, 2.313], [0.0, 2.907, 2.313], [3.777, 5.088, 2.313], [1.259, 5.088, 2.313], [2.521, 7.271, 3.854], [0.004, 7.267, 3.857], [3.777, 0.73, 3.856], [2.513, 2.903, 3.857], [1.256, 0.724, 3.853], [-0.006, 2.912, 3.858], [3.771, 5.083, 3.853], [1.252, 5.085, 3.854], [2.513, 1.451, 4.372], [0.002, 1.458, 4.366], [3.78, 7.996, 4.369], [2.513, 5.813, 4.362], [5.028, 5.809, 4.366], [1.262, 7.994, 4.373], [3.768, 3.634, 4.373], [1.257, 3.633, 4.371], [1.255, 7.992, 5.912], [2.512, 5.807, 5.901], [-0.006, 1.456, 5.907], [3.779, 7.993, 5.909], [-0.008, 5.812, 5.908], [2.512, 1.458, 5.916], [1.245, 3.634, 5.917], [3.769, 3.63, 5.917], [2.516, 8.724, 6.42], [1.253, 6.532, 6.418], [0.0, 0.003, 6.426], [1.248, 2.183, 6.432], [3.769, 6.534, 6.418], [3.775, 2.182, 6.434], [2.509, 4.356, 6.427], [-0.012, 4.361, 6.435], [1.253, 6.535, 7.956], [3.782, 6.539, 7.953], [-0.002, 0.002, 7.96], [2.516, 8.722, 7.957], [3.775, 2.178, 7.978], [1.25, 2.185, 7.98], [2.515, 4.355, 7.975], [5.034, 4.365, 7.995], [2.516, 7.266, 8.44], [3.776, 0.721, 8.474], [1.266, 5.089, 8.489], [3.768, 5.09, 8.481], [1.254, 0.725, 8.479], [-0.008, 2.906, 8.507], [0.003, 7.27, 8.504], [2.513, 2.903, 8.523], [2.502, 7.285, 9.806], [3.761, 0.702, 9.854], [4.998, 7.253, 9.844], [2.519, 2.842, 9.865], [1.27, 5.078, 9.908], [3.765, 5.081, 9.9], [1.234, 0.715, 9.868], [5.031, 2.892, 9.941], [4.988, 1.226, 11.234], [2.527, 6.051, 11.215], [5.006, 4.369, 11.362], [0.112, 7.209, 11.818], [2.547, 3.1, 11.832], [2.504, 0.167, 11.9], [4.466, 2.981, 13.747], [1.926, 4.483, 13.818], [4.366, 0.066, 13.854], [1.825, 1.56, 13.86], [1.792, 7.372, 13.853], [4.259, 5.926, 13.874], [4.956, 1.532, 16.076], [4.978, 4.434, 16.039], [4.986, 7.352, 16.101], [2.491, 0.113, 16.091], [2.521, 3.023, 16.059], [2.48, 5.905, 16.129], [0.626, 0.099, 18.311], [0.626, 2.999, 18.291], [0.575, 5.888, 18.336], [3.05, 1.603, 18.343], [3.041, 4.507, 18.393], [3.027, 7.358, 18.355]]}}], "run_times": ["structure search with the learned potential PET-MAD (196 atoms): 1,354 s on 16 vCPUs (AMD EPYC).", "r²SCAN relaxation in our DFT code (196 atoms): 310 s on 16 vCPUs (AMD EPYC).", "r²SCAN single point in our DFT code (196 atoms): 917 s on 16 vCPUs (Intel Xeon)."]}